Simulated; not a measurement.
{"material": "monolayer PtSe₂ on ZrSiTe", "family": "contacts to monolayer semiconductors", "design": {"channel": "PtSe2", "contact": "ZrSiTe", "face": null}, "system": "monolayer PtSe₂ on ZrSiTe", "channel": "PtSe₂", "contact": "ZrSiTe", "contact_structure": "ZrSiS type", "contact_face": "(001)", "method": "One unstrained sheet on a slab of the contact, relaxed in r²SCAN+rVV10 by our DFT code, with 0.1 eV of Gaussian smearing, from a structure that the learned potential PET-MAD had chosen and relaxed. The free sheet's HSE06 band edges, with spin–orbit shifts from r²SCAN in VASP, are placed by the electrostatic potential at the sheet's innermost atoms. The values are the cells' weighted mean.", "check_against_measurements": {"summary": "Against published spectra of 18 monolayers on clean conductors (such as those of Bruix et al.), hole barriers were 0.20 eV off (root mean square, and 0.64 at worst), and the change from one channel to another 0.13 eV off, while three monolayer transistors' electron barriers (Xing et al. and Liu et al.) were 0.16 to 0.63 eV under the calculated ones. The change from one contact to another is much less sure: in those spectra it was 0.23 eV off, no better than predicting no change (0.20), and in devices, mostly of thicker flakes that were calculated as one sheet, it was 0.34 eV off against 0.42, a gain that rests on one laboratory's series, with only 5 of 14 large calculated changes measured at half their size or more. One more measured contact gave no result, as its relaxation didn't settle. A later comparison, with one spectrum each of MoSSe, WSSe, PtTe₂, phosphorene, arsenene and PbI₂ (such as that of Sakano et al.), was worse: their hole barriers were 0.38 eV off (0.73 for phosphorene), and a change of channel 0.41 eV, against 0.73 for predicting none. Beyond those, only the dichalcogenides of Mo and W, PtSe₂, InSe and GaSe were compared. The other properties, the metallic compounds and most of the other contacts weren't.", "properties": {"electron barrier": {"bar": "missed, with an error of 0.23 eV in a change of contact in spectra, against 0.20 for predicting no change, though it met the bar in devices and, over all the spectra, for a change of channel", "least_change_taken_as_resolved": "0.45 eV"}, "hole barrier": {"bar": "missed, with an error of 0.23 eV in a change of contact in spectra, against 0.20 for predicting no change, though it met the bar in devices and, over all the spectra, for a change of channel", "least_change_taken_as_resolved": "0.45 eV"}}, "failed": {"a barrier's change between two contacts, against spectra": "an error in a change of 0.23 eV, against a bar of 0.40 and 0.20 for predicting no change, though it beat that against devices"}}, "limits": "This is an ideal, clean and static contact to an undoped sheet, unlike a metal that is evaporated straight onto one. The free sheet's edges are moved rigidly, which leaves out the contact's screening of the gap and the mixing of their states. Barriers read from transistors can be far lower. Only pure Fe, Co and Ni have spin, and no charge density wave is looked for, though a contact's free top layer can relax into one. The sheet can shift one thin slab's work function by up to about 0.3 eV.", "definitions": "The electron barrier is the sheet's conduction edge less the Fermi level, and the hole barrier the Fermi level less its valence edge. The spacing is between the two facing planes of atoms. The work of separation parts the two without letting either relax.", "free_sheet": {"structure": "1T", "lattice_A": [3.684, 3.684], "ionisation_energy_eV": 5.874, "electron_affinity_eV": 4.133}, "values": {"electron_barrier_eV": 0.941, "hole_barrier_eV": 0.8, "work_function_of_slab_underside_eV": 4.904, "vacuum_level_change_on_adding_sheet_eV": 0.171, "rigid_work_of_separation_J_per_m2": 0.284, "spacing_between_outer_planes_A": 3.452}, "cells": [{"contact_thickness": "1 layer", "contact_strains": [0.0189, -0.0195], "area_A2": 176.35, "weight": 1, "values": {"electron_barrier_eV": 0.941, "hole_barrier_eV": 0.8, "work_function_of_slab_underside_eV": 4.904, "vacuum_level_change_on_adding_sheet_eV": 0.171, "rigid_work_of_separation_J_per_m2": 0.284, "spacing_between_outer_planes_A": 3.452}, "largest_force_eV_per_A": 0.031, "structure_from_learned_potential": {"cell_A": [[-3.684, 12.763, 0.0], [-12.896, -3.191, 0.0], [0.0, 0.0, 27.159]], "symbols": ["Pt", "Se", "Se", "Pt", "Se", "Se", "Pt", "Se", "Se", "Pt", "Se", "Se", "Pt", "Se", "Se", "Pt", "Se", "Se", "Pt", "Se", "Se", "Pt", "Se", "Se", "Pt", "Se", "Se", "Pt", "Se", "Se", "Pt", "Se", "Se", "Pt", "Se", "Se", "Pt", "Se", "Se", "Pt", "Se", "Se", "Pt", "Se", "Se", "Te", "Te", "Te", "Te", "Te", "Te", "Te", "Te", "Te", "Te", "Te", "Te", "Te", "Zr", "Zr", "Zr", "Zr", "Zr", "Zr", "Zr", "Zr", "Zr", "Zr", "Zr", "Zr", "Zr", "Si", "Si", "Si", "Si", "Si", "Si", "Si", "Si", "Si", "Si", "Si", "Si", "Si", "Si", "Si", "Si", "Si", "Si", "Si", "Si", "Si", "Si", "Si", "Si", "Si", "Si", "Zr", "Zr", "Zr", "Zr", "Zr", "Zr", "Zr", "Zr", "Zr", "Zr", "Zr", "Zr", "Zr", "Te", "Te", "Te", "Te", "Te", "Te", "Te", "Te", "Te", "Te", "Te", "Te", "Te"], "positions_A": [[-22.705, 5.403, 18.799], [-22.708, 7.554, 20.091], [-20.848, 6.439, 17.478], [-24.543, 8.603, 18.739], [-24.546, 10.723, 20.077], [-22.7, 9.657, 17.395], [-26.405, 11.79, 18.773], [-26.403, 13.895, 20.145], [-24.577, 12.882, 17.457], [-19.019, 5.414, 18.835], [-19.028, 7.57, 20.129], [-17.17, 6.474, 17.51], [-20.862, 8.597, 18.748], [-20.877, 10.726, 20.062], [-19.0, 9.635, 17.426], [-22.714, 11.788, 18.732], [-22.702, 13.889, 20.109], [-20.882, 12.865, 17.401], [-24.56, 14.979, 18.825], [-24.556, 17.114, 20.159], [-22.734, 16.069, 17.504], [-15.334, 5.405, 18.818], [-15.324, 7.549, 20.14], [-13.497, 6.47, 17.488], [-17.17, 8.609, 18.796], [-17.191, 10.756, 20.09], [-15.316, 9.654, 17.461], [-19.034, 11.784, 18.728], [-19.045, 13.889, 20.087], [-17.19, 12.85, 17.418], [-20.876, 14.975, 18.77], [-20.857, 17.086, 20.146], [-19.043, 16.063, 17.458], [-11.664, 5.397, 18.821], [-11.651, 7.537, 20.142], [-9.827, 6.452, 17.506], [-13.483, 8.603, 18.794], [-13.487, 10.752, 20.092], [-11.64, 9.648, 17.443], [-15.339, 11.797, 18.752], [-15.354, 13.911, 20.098], [-13.496, 12.864, 17.423], [-17.201, 14.97, 18.772], [-17.191, 17.077, 20.143], [-15.368, 16.046, 17.473], [-8.22, -0.982, 14.044], [-11.756, 0.246, 14.045], [-0.012, -0.006, 14.03], [-3.545, 1.227, 14.036], [-7.077, 2.45, 14.021], [-10.613, 3.688, 14.026], [-14.17, 4.904, 14.05], [-2.404, 4.658, 14.055], [-5.947, 5.88, 13.998], [-9.489, 7.13, 14.004], [-13.042, 8.344, 14.05], [-4.829, 9.316, 14.003], [-8.367, 10.562, 14.01], [-9.42, 1.349, 12.65], [-12.964, 2.575, 12.656], [-1.203, 2.33, 12.654], [-4.738, 3.554, 12.646], [-8.287, 4.786, 12.639], [-11.835, 6.014, 12.652], [-15.374, 7.237, 12.653], [-3.604, 6.989, 12.647], [-7.157, 8.221, 12.635], [-10.707, 9.452, 12.647], [-10.558, -2.088, 12.655], [-6.026, 11.657, 12.643], [-5.882, 0.123, 12.646], [-9.991, -0.368, 10.516], [-13.531, 0.859, 10.517], [-1.771, 0.614, 10.514], [-5.313, 1.841, 10.512], [-8.856, 3.068, 10.512], [-12.399, 4.295, 10.517], [-3.044, 8.712, 10.515], [-4.176, 5.276, 10.513], [-7.723, 6.504, 10.508], [-11.268, 7.732, 10.514], [-14.809, 8.958, 10.517], [-6.59, 9.941, 10.509], [-10.135, 11.169, 10.512], [-7.653, 0.737, 10.529], [-11.194, 1.964, 10.532], [-12.328, -1.472, 10.532], [-2.972, 2.944, 10.53], [-6.515, 4.172, 10.527], [-10.062, 5.401, 10.528], [-13.604, 6.627, 10.531], [-1.838, 6.38, 10.531], [-5.381, 7.607, 10.526], [-8.93, 8.838, 10.526], [-12.474, 10.065, 10.53], [-4.25, 11.044, 10.529], [-4.11, -0.49, 10.528], [-8.219, -0.982, 8.398], [-11.762, 0.245, 8.398], [0.0, 0.0, 8.398], [-3.543, 1.227, 8.398], [-7.086, 2.454, 8.398], [-10.628, 3.682, 8.398], [-14.171, 4.909, 8.398], [-2.409, 4.664, 8.398], [-5.952, 5.891, 8.398], [-9.494, 7.118, 8.398], [-13.037, 8.345, 8.398], [-4.818, 9.327, 8.398], [-8.361, 10.554, 8.398], [-9.424, 1.35, 7.0], [-12.966, 2.577, 7.0], [-1.204, 2.332, 7.0], [-4.747, 3.559, 7.0], [-8.29, 4.786, 7.0], [-11.833, 6.014, 7.0], [-15.376, 7.241, 7.0], [-3.614, 6.995, 7.0], [-7.156, 8.222, 7.0], [-10.699, 9.45, 7.0], [-10.557, -2.086, 7.0], [-6.023, 11.659, 7.0], [-5.881, 0.123, 7.0]]}, "structure_after_dft": {"cell_A": [[-3.684, 12.763, 0.0], [-12.896, -3.191, 0.0], [0.0, 0.0, 27.159]], "symbols": ["Pt", "Se", "Se", "Pt", "Se", "Se", "Pt", "Se", "Se", "Pt", "Se", "Se", "Pt", "Se", "Se", "Pt", "Se", "Se", "Pt", "Se", "Se", "Pt", "Se", "Se", "Pt", "Se", "Se", "Pt", "Se", "Se", "Pt", "Se", "Se", "Pt", "Se", "Se", "Pt", "Se", "Se", "Pt", "Se", "Se", "Pt", "Se", "Se", "Te", "Te", "Te", "Te", "Te", "Te", "Te", "Te", "Te", "Te", "Te", "Te", "Te", "Zr", "Zr", "Zr", "Zr", "Zr", "Zr", "Zr", "Zr", "Zr", "Zr", "Zr", "Zr", "Zr", "Si", "Si", "Si", "Si", "Si", "Si", "Si", "Si", "Si", "Si", "Si", "Si", "Si", "Si", "Si", "Si", "Si", "Si", "Si", "Si", "Si", "Si", "Si", "Si", "Si", "Si", "Zr", "Zr", "Zr", "Zr", "Zr", "Zr", "Zr", "Zr", "Zr", "Zr", "Zr", "Zr", "Zr", "Te", "Te", "Te", "Te", "Te", "Te", "Te", "Te", "Te", "Te", "Te", "Te", "Te"], "positions_A": [[-22.711, 5.401, 18.818], [-22.71, 7.553, 20.097], [-20.851, 6.433, 17.493], [-24.548, 8.6, 18.751], [-24.549, 10.724, 20.073], [-22.708, 9.654, 17.406], [-26.403, 11.789, 18.771], [-26.404, 13.89, 20.14], [-24.572, 12.885, 17.46], [-19.024, 5.409, 18.858], [-19.034, 7.571, 20.133], [-17.178, 6.463, 17.526], [-20.867, 8.596, 18.756], [-20.876, 10.726, 20.058], [-19.004, 9.634, 17.433], [-22.715, 11.789, 18.739], [-22.705, 13.885, 20.115], [-20.882, 12.87, 17.416], [-24.56, 14.978, 18.836], [-24.561, 17.11, 20.169], [-22.729, 16.067, 17.522], [-15.341, 5.402, 18.839], [-15.333, 7.548, 20.152], [-13.504, 6.466, 17.504], [-17.176, 8.603, 18.805], [-17.191, 10.753, 20.083], [-15.321, 9.642, 17.467], [-19.033, 11.785, 18.733], [-19.038, 13.884, 20.089], [-17.187, 12.852, 17.423], [-20.875, 14.975, 18.795], [-20.86, 17.085, 20.164], [-19.044, 16.062, 17.479], [-11.668, 5.396, 18.832], [-11.657, 7.532, 20.152], [-9.826, 6.456, 17.521], [-13.491, 8.597, 18.812], [-13.493, 10.75, 20.096], [-11.649, 9.64, 17.462], [-15.34, 11.792, 18.753], [-15.349, 13.906, 20.087], [-13.495, 12.858, 17.427], [-17.198, 14.97, 18.779], [-17.192, 17.072, 20.146], [-15.366, 16.052, 17.477], [-8.222, -0.984, 14.031], [-11.758, 0.247, 14.027], [-0.016, -0.004, 14.015], [-3.547, 1.23, 14.023], [-7.078, 2.449, 14.01], [-10.612, 3.688, 14.01], [-14.17, 4.906, 14.036], [-2.403, 4.661, 14.036], [-5.947, 5.882, 13.988], [-9.49, 7.128, 13.995], [-13.046, 8.344, 14.037], [-4.831, 9.319, 13.99], [-8.368, 10.564, 14.001], [-9.421, 1.349, 12.647], [-12.966, 2.576, 12.652], [-1.208, 2.332, 12.649], [-4.742, 3.556, 12.642], [-8.286, 4.786, 12.637], [-11.837, 6.015, 12.65], [-15.375, 7.239, 12.648], [-3.607, 6.991, 12.643], [-7.158, 8.224, 12.633], [-10.707, 9.453, 12.646], [-10.559, -2.086, 12.652], [-6.029, 11.661, 12.64], [-5.884, 0.124, 12.643], [-9.992, -0.37, 10.508], [-13.533, 0.86, 10.509], [-1.772, 0.616, 10.505], [-5.314, 1.84, 10.503], [-8.856, 3.066, 10.504], [-12.399, 4.295, 10.509], [-3.046, 8.713, 10.506], [-4.178, 5.276, 10.504], [-7.723, 6.504, 10.5], [-11.268, 7.732, 10.506], [-14.81, 8.958, 10.508], [-6.591, 9.942, 10.5], [-10.135, 11.168, 10.504], [-7.654, 0.736, 10.525], [-11.195, 1.964, 10.528], [-12.33, -1.472, 10.529], [-2.974, 2.945, 10.526], [-6.516, 4.171, 10.523], [-10.063, 5.401, 10.526], [-13.606, 6.627, 10.528], [-1.839, 6.38, 10.527], [-5.383, 7.608, 10.523], [-8.932, 8.838, 10.523], [-12.475, 10.064, 10.528], [-4.252, 11.045, 10.526], [-4.112, -0.489, 10.524], [-8.219, -0.982, 8.384], [-11.762, 0.245, 8.384], [0.0, 0.0, 8.384], [-3.543, 1.227, 8.384], [-7.086, 2.454, 8.384], [-10.628, 3.682, 8.384], [-14.171, 4.909, 8.384], [-2.409, 4.664, 8.384], [-5.952, 5.891, 8.384], [-9.494, 7.118, 8.384], [-13.037, 8.345, 8.384], [-4.818, 9.327, 8.384], [-8.361, 10.554, 8.384], [-9.424, 1.35, 7.012], [-12.966, 2.577, 7.012], [-1.204, 2.332, 7.012], [-4.747, 3.559, 7.012], [-8.29, 4.786, 7.012], [-11.833, 6.014, 7.012], [-15.376, 7.241, 7.012], [-3.614, 6.995, 7.012], [-7.156, 8.222, 7.012], [-10.699, 9.45, 7.012], [-10.557, -2.086, 7.012], [-6.023, 11.659, 7.012], [-5.881, 0.123, 7.012]]}}], "run_times": ["starting structure from the learned potential PET-MAD (123 atoms): 33 s on 16 vCPUs (Intel Xeon).", "r²SCAN+rVV10 relaxation in our DFT code (123 atoms): 272 s on 60 vCPUs (AMD EPYC).", "r²SCAN+rVV10 single point in our DFT code (123 atoms): 192 s on 60 vCPUs (AMD EPYC).", "r²SCAN+rVV10 single points on the whole and its two parts in our DFT code (123 atoms): 226 s on 60 vCPUs (AMD EPYC)."]}